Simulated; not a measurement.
{"formula": "NaMgSbCl6", "space_group": "P-31c", "property": "band gap", "method": {"name": "HSE06, without phonons or spin–orbit coupling, but for the values that name the coupling", "program": "dft"}, "notes": ["HSE06's band edges were sought on its k-mesh, at points where the ground state's bands lie at or near their edges, and where its own levels pointed to a narrower gap. So a place that symmetry doesn't fix is usually taken from those bands, and is only rough.", "The change that spin–orbit coupling makes to the gap is from HSE06 made self-consistent with it.", "Coordinates of k are in the reciprocal axes of the conventional cell."], "values": {"band_gap_eV": 4.24, "gap_type": "indirect", "valence_top_at": "near k = (0.31, 0.02, 0.04)", "conduction_bottom_at": "Γ", "least_direct_gap_eV": 4.35, "least_direct_gap_at": "Γ", "band_gap_with_spin_orbit_eV": 4.11, "least_direct_gap_with_spin_orbit_eV": 4.21}, "structure": {"cell": {"a": 6.594, "c": 12.022}, "sites": [["Na", "2b", 0, 0, 0], ["Mg", "2c", "1/3", "2/3", 0.25], ["Sb", "2d", "2/3", "1/3", 0.25], ["Cl", "12i", 0.0187, 0.3621, 0.1296]], "relaxed_in": "r²SCAN+rVV10", "starting_structure": "a calculated one from the Alexandria database"}, "ground_state": {"method": "r²SCAN+rVV10", "program": "dft", "energy_above_hull_meV_per_atom": 27, "band_gap_eV": 3.67, "band_gap_with_spin_orbit_eV": 3.54, "magnetic_order": "none"}, "notes_on_the_results": {"on_the_method": {"known_error": "In our tests on ten ionic halides to which it gave 4 to 6 eV, HSE06 was 1.1 to 2.6 eV narrower than the measured band gap."}}, "run_times": {"this_property": ["HSE06 single point with band energies, 2 runs (18 atoms): 25 s (18 k-points, bands at 3 k-points) and 34 s (12 k-points, bands at 2 k-points) on 16 vCPUs (Intel Xeon).", "HSE06+SOC single point with band energies (18 atoms, 12 k-points, bands at 2 k-points): 2.3 min on 32 vCPUs (Intel Xeon).", "Together these used 88 vCPU-minutes."]}}